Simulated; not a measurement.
{"formula": "Ca2CoGa3", "space_group": "P6_3/mmc", "property": "plasma frequency and Fermi velocity", "method": {"name": "r²SCAN", "program": "The DFT code and BoltzTraP2 26.3.1", "known_error": "In our tests on 28 metals, its plasma frequencies missed the measured ones by 13% in the median and were mostly too high, most of all in the magnets Fe and FeSn, at 1.7 and 2.6 times the measured."}, "notes": ["BoltzTraP2 interpolated the bands from 216 irreducible k-points. The sums over the Fermi surface are at 300 K, without spin–orbit coupling, averaged over magnetic domains. The plasma frequency is Drude's, unscreened. All electrons are taken to have one mean free path λ, which isn't calculated. Correlations that make electrons heavier are left out.", "These are the figures of the magnetic order that is given, and can change much with that order.", "The remaining notes are on the crystal's structure and ground state.", "r²SCAN puts the magnetic metals Cr, Fe and Co too low in energy beside many of their compounds, so one that has been made can seem unstable, most of all where that element is among its competing phases.", "r²SCAN can give a metal moments that are too large, or that the real one lacks, and can choose the wrong order."], "caution": "The crystal's structure or ground state is in some doubt; see the notes after the results.", "values": {"plasma_frequency_eV": 2.71, "rms_fermi_velocity_1e5_m_per_s": 3.59, "resistivity_times_mean_free_path_1e-16_ohm_m2": 26.4, "lowest_plasma_frequency_eV": 2.39, "highest_plasma_frequency_eV": 2.86, "resistivity_times_mean_free_path_along_best_axis_1e-16_ohm_m2": 24.5, "resistivity_times_mean_free_path_along_worst_axis_1e-16_ohm_m2": 31.2}, "structure": {"cell": {"a": 5.538, "c": 8.459}, "sites": [["Ca", "4f", "1/3", "2/3", 0.054], ["Co", "2a", 0, 0, 0], ["Ga", "6h", 0.8419, 0.6838, 0.25]], "relaxed_in": "r²SCAN", "starting_structure": "a calculated one from the Alexandria database"}, "ground_state": {"method": "r²SCAN", "program": "dft", "energy_above_hull_meV_per_atom": 86, "magnetic_order": "antiferromagnetic"}, "notes_on_the_results": {"notes": ["The plasma frequency is 2.86 eV in the ab plane and 2.39 along c, with a root mean square of 2.71. On their own k-mesh, these sums have 0.41 states per eV and atom at the Fermi level.", "The resistivity times λ is 24.5 × 10⁻¹⁶ Ω m² in the ab plane and 31.2 along c, with a harmonic mean of 26.4.", "The remaining notes are on the crystal's structure and ground state.", "A non-collinear magnetic order, of which none was calculated, is likely to be lower."]}, "run_times": {"this_property": ["r²SCAN single point with band energies, 5 runs (24 atoms, 210 k-points, spin-polarised): from 50 s (bands at 40 k-points) to 2.4 min (bands at 320 k-points) on 16 vCPUs (AMD EPYC), summing to 8.9 min.", "BoltzTraP2, band interpolation and Boltzmann transport, 3 runs (24 atoms, 20 bands): from 4 s (40 irreducible k-points) to 6 s (216 irreducible k-points) on 4 vCPUs (Intel Xeon), summing to 16 s.", "Together these used 2.4 vCPU-hours."]}}